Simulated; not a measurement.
{"formula": "Tl3Tb2DyTe6", "space_group": "C2/m", "property": "effective masses", "method": {"name": "r²SCAN+rVV10 without spin–orbit coupling or phonons, as the bare bands' conductivity masses, averaged over each edge's carriers at 300 K", "program": "Our DFT code and BoltzTraP2 26.3.1", "known_error": "We have no test with 4f electrons in the core, and in our tests against HSE06 with spin–orbit coupling, r²SCAN's mean masses were 8% off for the electrons of 12 semiconductors and 13% off for the holes of nine, which were mostly too light."}, "notes": ["A carrier's mass is the harmonic mean over directions.", "The distance to the next band is the least at one k-point, among the states within 0.1 eV of the edge.", "Spin–orbit coupling on its heavy atoms can change the masses markedly.", "Real 4f levels, which are left out, can lie within the gap, and then take the place of a band edge.", "Coordinates of k are in the reciprocal axes of the conventional cell.", "The remaining notes are on the crystal's structure and ground state.", "Tb and Dy are calculated as trivalent, with their 4f electrons held in the core, so those moments and levels are left out. Their PAW files are pslibrary's, regenerated with an added f projector that was set by agreement with VASP.", "Without spin–orbit coupling, a narrow gap in r²SCAN+rVV10 of a compound of Sb, Te, Hg or Tl can be too wide as well as too narrow.", "With spin–orbit coupling a gap in r²SCAN+rVV10 is usually too narrow, so it needn't be nearer the real one than the gap without.", "The ground state's values with spin–orbit coupling are our DFT code's without it, plus the changes that VASP finds in r²SCAN, since our DFT code can't add it with our PAW files that hold 4f electrons in the core."], "caution": "The crystal's structure or ground state is in some doubt; see the notes after the results.", "structure": {"cell": {"a": 7.639, "b": 13.232, "c": 8.481, "beta": 107.47}, "sites": [["Tl", "2a", 0, 0, 0], ["Tl", "4g", 0, 0.3329, 0], ["Tb", "4h", 0, 0.1666, 0.5], ["Dy", "2d", 0, 0.5, 0.5], ["Te", "4i", 0.2399, 0, 0.7163], ["Te", "8j", 0.2381, 0.3339, 0.7159]], "relaxed_in": "r²SCAN+rVV10", "starting_structure": "a calculated one from the Alexandria database"}, "values": {"electron_mass_mₑ": 0.56, "electron_masses_by_direction_mₑ": {"along a": 0.39, "along b": 0.39, "normal to the ab plane": 5.1}, "electron_density_of_states_mass_mₑ": 2.9, "effective_density_of_conduction_states_at_300_K_per_cm3": 1.2e+20, "conduction_bottom_at": "zone-boundary point k = (0.5, 0.5, −0.5)", "distance_to_the_next_conduction_band_eV": 0.23, "hole_mass_mₑ": 0.22, "hole_masses_by_direction_mₑ": {"normal to the ab plane": 0.16, "along a": 0.27, "along b": 0.27}, "hole_density_of_states_mass_mₑ": 0.22, "effective_density_of_valence_states_at_300_K_per_cm3": 2.5e+18, "valence_top_at": "zone-boundary point k = (0, 0, 0.5)", "distance_to_the_next_valence_band_eV": 0.91}, "ground_state": {"method": "r²SCAN+rVV10", "program": "our DFT code", "energy_above_hull_meV_per_atom": 0, "magnetic_order_without_4f_moments": "none"}, "notes_on_the_results": {"notes": ["The remaining notes are on the crystal's structure and ground state.", "The ground state's band edges weren't searched for again with spin–orbit coupling, so its gap with that may be too wide."]}, "run_times": {"this_property": ["Our DFT code, r²SCAN+rVV10 single point with band energies, 6 runs (12 atoms, 4×4×4 k-mesh): from 17 s (bands at 55 k-points) to 39 s (bands at 320 k-points) on 16 vCPUs (Intel Xeon), summing to 3.0 min.", "Our DFT code, r²SCAN+rVV10 single point with band energies (12 atoms, 4×4×4 k-mesh, bands at 1 k-point): 25 s on 4 vCPUs (Intel Xeon).", "BoltzTraP2, band interpolation and Boltzmann transport (12 atoms, 4 bands, 704 irreducible k-points): 31 s on 4 vCPUs (AMD EPYC).", "Together these used 52 vCPU-minutes."]}}